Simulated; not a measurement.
{"formula": "K3AsS4", "space_group": "Pnma", "property": "second-order optical susceptibility", "method": {"name": "the symmetry of the structure as r²SCAN+rVV10 relaxed it, within 0.03 Å", "program": "dft", "known_error": "It is exact for that structure, but the relaxation can lose a weak distortion, and can't find one that the starting structure's symmetry forbids."}, "notes": ["The remaining notes are on the crystal's structure and ground state.", "The gap in r²SCAN+rVV10 is typically 20 to 30% too narrow, by our tests."], "structure": {"cell": {"a": 9.045, "b": 10.523, "c": 9.244}, "sites": [["K", "4c", 0.1406, 0.25, 0.0842], ["K", "8d", 0.0554, 0.5435, 0.299], ["As", "4c", 0.2198, 0.25, 0.5209], ["S", "4c", 0.0043, 0.25, 0.4142], ["S", "4c", 0.1896, 0.25, 0.7536], ["S", "8d", 0.161, 0.5793, 0.9617]], "relaxed_in": "r²SCAN+rVV10", "starting_structure": "a calculated one from the Materials Project"}, "values": {"powder_d_pm_per_V": 0.0, "largest_d_with_pump_and_harmonic_polarised_alike_pm_per_V": 0.0}, "ground_state": {"method": "r²SCAN+rVV10", "program": "dft", "energy_above_hull_meV_per_atom": 0, "magnetic_order": "none"}, "notes_on_the_results": {"notes": ["It is zero, since the crystal has an inversion centre.", "The remaining notes are on the crystal's structure and ground state.", "The crystal's relaxation began in space group Pna2_1 with 32 atoms in the primitive cell, and ended within 0.03 Å of the higher symmetry of space group Pnma.", "An estimate puts this formula's other structure higher. It rests on a stored DFT result in the DFT code's r²SCAN, shifted by a fit to the scale of the DFT code's r²SCAN+rVV10. Only the shift depends on a structure that a learned potential relaxed."]}}